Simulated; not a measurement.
{"material": "amorphous SiO₂/largely crystalline HfO₂ with an oxide layer of 50% Gd and 50% Sm, at 3.6×10¹⁴ cations/cm²", "family": "thinner and thicker dipole layers between amorphous silica and largely crystalline hafnia", "design": {"dopant": "Sm", "codopant": "Gd", "share": 50, "cations": 4}, "added_cations_1e14_per_cm2": {"Gd": 1.81, "Sm": 1.81}, "method": "Learned potentials made this structure. NEP89 quenched the two films, and PET-MAD relaxed them, and then, with every mass set to 25 u, melted the middle of the stack at 5000 K, held it at 3200 K for 4.5 ps, cooled it to 1400 K in 9 ps and then to 100 K, and relaxed it. r²SCAN in VASP at 420 eV (PAW, Γ point, dipole correction) then relaxed it for up to 12 steps, towards 0.12 eV/Å. Atoms tagged 0 stayed where the potentials put them, and those tagged 2 moved as one body. A threshold shift is the vacuum step of a blank, which is the same stack with a layer of HfO₂, less this stack's. The learned potential is poor for open 4f shells, so it melted Y in place of Gd, and only the DFT relaxation tells the two apart. There Gd is trivalent, with its 4f electrons held in the core, so their levels are left out of the gap. The learned potential is poor for open 4f shells, so it melted Y in place of Sm, and only the DFT relaxation tells the two apart. There Sm is trivalent, with its 4f electrons held in the core, so their levels are left out of the gap. Our DFT code has no PAW file of Eu, Gd or Yb with 4f in the core, so VASP calculated these cells. The undoped ones are our DFT code's. The blank's layer has as many cations as this one. What HSE06 adds to the blank is taken from a blank with eight. No cell was tested for whether bonds still join the silica to the hafnia.", "check_against_measurements": "At this dose the method failed its check. With La, Al and Y, mean shifts from the blank were 0.165 V off, where predicting no shift gives 0.166, though the three came out in the measured order. From the stack with no layer, which wasn't the check's zero, they were 0.05 V off. The measured values were interpolated or scaled from other doses, and the other elements and quantities are unchecked at this one. Measured with Gd alone, in other stacks: about −0.35 V from a cap of unknown dose, though +0.11 V without the gate's silicon overlayer (Caraveo-Frescas et al., Applied Physics Letters, 2012). No measured shift was compared for Sm.", "limits": "There is no silicon channel, gate metal or fixed charge, and the layer was put at the interface by hand. The potentials have no explicit long-range electrostatics. PET-MAD's energies favour large dipoles more than r²SCAN's do, so it probably exaggerates differences between layers. The slab's free faces can set its gap. The melt's height is fixed by an assumed volume for each oxide, which the added thickness mostly repeats.", "note": "This is one small glass. Its step scatters from glass to glass by 0.6 to 1.2 V, depending on the layer, so only the mean of many is a prediction. A state's shares are of its weight inside VASP's PAW spheres, and another division would give other shares.", "caution": "Some of these results are doubtful; see the notes after them.", "zero_of_the_shifts": "The blank only adds HfO₂ to HfO₂, which should shift nothing, yet its vacuum step lies 0.21 ± 0.05 V from that of the stack with no layer, for an unknown cause. So the zero of these shifts is unsure by about that much, and those from the blank were mostly more negative than the measured ones.", "threshold_shift_of_all_cells_V": {"mean": -0.301, "standard_error": 0.076, "cells": 128, "mean_from_the_stack_with_no_layer": -0.088}, "r2SCAN": {"vacuum_step_hafnia_less_silica_eV": -1.953, "slab_gap_eV": 3.375, "highest_filled_state_shares": {"O": 0.99, "Si": 0.01, "Hf": 0.0, "Gd": 0.0, "Sm": 0.0}, "lowest_empty_state_shares": {"O": 0.17, "Si": 0.0, "Hf": 0.83, "Gd": 0.0, "Sm": 0.0}, "threshold_shift_V": 1.192, "largest_force_left_eV_per_angstrom": 0.679, "dopants": {"Gd": {"effective_coordination_number": 5.95, "oxygen_bond_angstrom": 2.326, "share_of_its_oxygens_on_Si": 0.36, "share_of_its_oxygens_on_Hf": 0.71}, "Sm": {"effective_coordination_number": 4.33, "oxygen_bond_angstrom": 2.247, "share_of_its_oxygens_on_Si": 0.67, "share_of_its_oxygens_on_Hf": 0.33}}, "Si_O_Si_bridges": 40, "oxygens_on_one_Si": 16, "O_O_bonds": 0}, "structure_from_the_learned_potentials": {"cell_angstrom": [10.5, 10.5, 28.0], "elements": "O Si O O O Si Si Si Si O O Si O O Si O O Si O O O Si O O O O O Si Si Si O O O O O Si O Si O Si O O O Si Si O O O Si Si O O Si O Si O O O O O O Si O O Si O O O O O O Si Hf O O Hf O Hf O Hf O O Hf O Hf O O O O O Hf Hf Hf O O Hf O O O Hf O Hf O Hf O O O O Hf Hf Hf Hf O Hf O O O Hf O O O O O Hf O Hf O O O O Hf O O O O Hf O O O O O Hf O O Gd Sm O Gd O O O Sm O O", "tags": "0001011010000111101011011110001101000101110000011001111010000110010101112222112111222211111122212211222211112211122221122121221111122111212222111111111111", "positions_angstrom": [[9.705, 2.914, 5.32], [5.353, 4.503, 6.73], [2.316, 9.972, 5.844], [5.551, 4.396, 10.591], [0.91, 6.389, 7.66], [8.526, 4.851, 12.224], [3.668, 1.862, 10.9], [0.956, 6.766, 6.061], [1.347, 8.397, 11.087], [6.154, 0.969, 7.926], [7.594, 1.298, 5.758], [10.492, 2.656, 8.47], [0.578, 3.699, 7.374], [5.916, 9.268, 8.945], [4.149, 4.103, 9.662], [1.461, 7.123, 10.093], [1.764, 9.79, 10.274], [9.18, 1.547, 6.096], [4.82, 0.698, 10.528], [6.654, 5.392, 6.351], [0.48, 3.187, 16.829], [9.063, 9.475, 10.968], [1.204, 1.643, 8.848], [10.299, 8.575, 11.556], [7.194, 7.798, 14.724], [3.72, 1.074, 15.374], [7.895, 5.517, 10.95], [7.882, 5.614, 7.356], [3.874, 9.891, 6.381], [2.011, 6.292, 8.846], [8.122, 5.556, 13.56], [6.111, 6.719, 9.628], [5.508, 2.968, 6.213], [1.326, 5.726, 17.366], [10.183, 0.298, 5.746], [0.75, 9.684, 6.31], [4.953, 0.424, 5.678], [6.931, 8.044, 9.106], [9.308, 1.839, 7.695], [2.708, 5.201, 18.093], [9.804, 0.097, 9.992], [10.28, 1.892, 12.73], [0.666, 5.363, 5.238], [6.073, 1.426, 6.36], [3.725, 6.947, 6.543], [9.153, 5.271, 6.512], [5.13, 4.514, 8.351], [2.683, 4.882, 9.44], [9.865, 3.003, 11.628], [10.303, 4.247, 6.053], [4.221, 5.457, 6.086], [10.008, 3.036, 10.006], [0.768, 0.091, 9.274], [8.265, 10.23, 12.148], [6.743, 5.234, 9.828], [3.804, 10.355, 7.945], [8.204, 3.168, 12.127], [2.442, 7.147, 5.607], [4.506, 8.368, 6.306], [0.769, 9.697, 7.943], [0.193, 8.203, 5.844], [7.694, 6.299, 14.931], [5.282, 2.656, 16.775], [7.91, 7.113, 8.007], [4.909, 0.551, 8.895], [8.115, 8.509, 10.126], [7.689, 4.542, 8.578], [3.851, 2.43, 9.299], [3.37, 6.848, 8.139], [2.83, 1.195, 12.057], [10.146, 4.558, 12.099], [5.094, 1.917, 15.297], [1.009, 6.567, 22.324], [1.0, 2.565, 20.756], [1.008, 5.09, 20.94], [4.507, 1.313, 22.336], [0.896, 0.484, 17.232], [2.717, 10.294, 16.655], [2.758, 5.416, 22.756], [0.988, 2.236, 18.506], [3.565, 3.468, 11.372], [9.2, 0.875, 15.455], [6.256, 3.976, 21.23], [6.259, 0.165, 22.762], [1.005, 1.31, 22.336], [8.005, 10.343, 20.942], [6.881, 6.162, 18.335], [2.988, 6.575, 18.947], [4.604, 10.068, 17.566], [8.972, 6.092, 15.944], [3.486, 7.07, 15.673], [6.02, 4.781, 17.232], [8.007, 6.566, 22.326], [4.503, 7.814, 20.748], [1.007, 10.345, 20.934], [9.824, 4.905, 17.307], [2.755, 2.607, 22.71], [8.002, 2.566, 20.75], [5.023, 3.04, 14.142], [9.454, 10.418, 17.209], [6.259, 7.856, 22.704], [8.006, 1.314, 22.334], [4.508, 10.341, 20.947], [2.757, 3.974, 21.234], [7.981, 3.838, 17.166], [3.892, 5.093, 16.997], [2.907, 1.434, 18.192], [4.045, 8.828, 14.951], [6.256, 9.228, 21.232], [9.756, 9.231, 21.22], [4.892, 1.746, 18.605], [3.547, 4.11, 13.367], [6.727, 1.04, 18.487], [4.507, 6.561, 22.331], [2.75, 7.859, 22.701], [9.749, 2.61, 22.712], [8.002, 7.816, 20.741], [1.104, 7.627, 18.588], [2.62, 9.116, 19.129], [9.758, 5.421, 22.754], [4.506, 5.09, 20.941], [2.49, 3.889, 19.012], [9.757, 7.861, 22.691], [4.443, 8.264, 18.663], [4.503, 2.562, 20.751], [2.755, 9.227, 21.226], [8.006, 9.015, 17.094], [2.028, 3.416, 14.175], [9.781, 6.521, 18.589], [6.299, 8.785, 19.201], [8.049, 7.701, 18.638], [9.758, 0.166, 22.752], [6.257, 5.414, 22.755], [9.969, 9.009, 18.87], [2.098, 8.219, 16.782], [7.968, 2.578, 18.707], [2.752, 0.164, 22.755], [3.554, 5.931, 14.104], [8.006, 5.093, 20.939], [1.009, 7.815, 20.738], [6.254, 2.607, 22.705], [9.755, 3.978, 21.235], [6.068, 3.545, 19.072], [6.43, 5.408, 15.464], [6.13, 9.238, 15.848], [8.101, 1.234, 13.503], [1.609, 10.39, 14.851], [0.743, 1.868, 14.845], [6.293, 0.857, 14.912], [4.999, 7.442, 16.924], [9.52, 1.287, 18.616], [3.02, 9.977, 13.324], [2.315, 8.283, 12.34], [9.816, 3.765, 19.113]]}, "structure_after_r2SCAN": {"cell_angstrom": [10.5, 10.5, 28.0], "elements": "O Si O O O Si Si Si Si O O Si O O Si O O Si O O O Si O O O O O Si Si Si O O O O O Si O Si O Si O O O Si Si O O O Si Si O O Si O Si O O O O O O Si O O Si O O O O O O Si Hf O O Hf O Hf O Hf O O Hf O Hf O O O O O Hf Hf Hf O O Hf O O O Hf O Hf O Hf O O O O Hf Hf Hf Hf O Hf O O O Hf O O O O O Hf O Hf O O O O Hf O O O O Hf O O O O O Hf O O Gd Sm O Gd O O O Sm O O", "tags": "0001011010000111101011011110001101000101110000011001111010000110010101112222112111222211111122212211222211112211122221122121221111122111212222111111111111", "positions_angstrom": [[9.705, 2.914, 5.32], [5.353, 4.503, 6.73], [2.316, 9.972, 5.844], [5.555, 4.49, 10.635], [0.91, 6.389, 7.66], [9.029, 5.204, 12.023], [3.646, 1.86, 10.892], [0.956, 6.766, 6.061], [1.362, 8.38, 11.083], [6.154, 0.969, 7.926], [7.594, 1.298, 5.758], [10.492, 2.656, 8.47], [0.578, 3.699, 7.374], [5.923, 9.296, 9.004], [4.156, 4.086, 9.615], [1.43, 7.14, 10.052], [1.8, 9.805, 10.3], [9.18, 1.547, 6.096], [4.71, 0.582, 10.568], [6.654, 5.392, 6.351], [1.366, 3.338, 16.394], [9.11, 9.504, 10.986], [1.204, 1.643, 8.848], [10.336, 8.589, 11.588], [7.947, 8.074, 14.508], [4.223, 1.514, 15.066], [7.971, 5.64, 10.94], [7.882, 5.614, 7.356], [3.874, 9.891, 6.381], [2.011, 6.292, 8.846], [9.1, 6.081, 13.305], [6.128, 6.753, 9.642], [5.508, 2.968, 6.213], [2.19, 5.836, 16.983], [10.183, 0.298, 5.746], [0.75, 9.684, 6.31], [4.953, 0.424, 5.678], [6.961, 8.075, 9.118], [9.308, 1.839, 7.695], [3.613, 5.332, 17.638], [9.842, 0.093, 9.982], [10.881, 2.212, 12.443], [0.666, 5.363, 5.238], [6.073, 1.426, 6.36], [3.725, 6.947, 6.543], [9.153, 5.271, 6.512], [5.13, 4.514, 8.351], [2.684, 4.855, 9.392], [10.283, 3.316, 11.466], [10.303, 4.247, 6.053], [4.221, 5.457, 6.086], [10.022, 3.163, 9.908], [0.798, 0.087, 9.27], [8.367, 10.333, 12.14], [6.807, 5.29, 9.854], [3.804, 10.355, 7.945], [8.737, 3.54, 12.175], [2.442, 7.147, 5.607], [4.506, 8.368, 6.306], [0.769, 9.697, 7.943], [0.193, 8.203, 5.844], [8.502, 6.61, 14.698], [5.98, 2.897, 16.424], [7.91, 7.113, 8.007], [4.909, 0.551, 8.895], [8.14, 8.541, 10.149], [7.689, 4.542, 8.578], [3.983, 2.331, 9.258], [3.37, 6.848, 8.139], [2.888, 1.272, 12.152], [10.6, 4.902, 11.625], [5.656, 2.235, 14.937], [1.938, 6.647, 21.865], [1.929, 2.645, 20.297], [1.937, 5.17, 20.482], [5.436, 1.393, 21.878], [1.817, 0.652, 16.74], [3.566, 10.367, 16.162], [3.687, 5.497, 22.298], [1.901, 2.364, 18.033], [3.587, 3.468, 11.221], [10.039, 0.983, 15.147], [7.185, 4.056, 20.771], [7.187, 0.245, 22.304], [1.934, 1.39, 21.877], [8.933, 10.424, 20.483], [7.695, 6.3, 17.916], [3.914, 6.685, 18.513], [5.426, 10.261, 17.21], [9.704, 6.392, 15.808], [4.404, 7.261, 15.282], [6.903, 4.882, 16.829], [8.936, 6.646, 21.868], [5.432, 7.894, 20.29], [1.936, 10.425, 20.476], [10.707, 5.012, 16.931], [3.684, 2.687, 22.252], [8.931, 2.646, 20.292], [5.731, 3.332, 13.749], [10.433, 10.508, 16.82], [7.188, 7.936, 22.245], [8.935, 1.395, 21.876], [5.436, 10.421, 20.489], [3.686, 4.055, 20.776], [8.856, 3.95, 16.728], [4.77, 5.318, 16.497], [3.772, 1.537, 17.898], [4.853, 9.115, 14.665], [7.185, 9.308, 20.773], [10.685, 9.311, 20.762], [5.734, 1.839, 18.184], [4.368, 4.495, 12.934], [7.612, 1.173, 17.888], [5.436, 6.641, 21.873], [3.679, 7.939, 22.243], [10.678, 2.691, 22.254], [8.931, 7.896, 20.283], [2.012, 7.708, 18.183], [3.522, 9.192, 18.721], [10.687, 5.501, 22.296], [5.435, 5.17, 20.482], [3.438, 4.016, 18.559], [10.686, 7.942, 22.233], [5.351, 8.399, 18.252], [5.432, 2.642, 20.292], [3.684, 9.307, 20.768], [8.975, 9.139, 16.732], [2.894, 3.869, 13.857], [10.692, 6.591, 18.257], [7.224, 8.91, 18.742], [8.98, 7.753, 18.185], [10.687, 0.247, 22.293], [7.186, 5.495, 22.296], [10.924, 9.095, 18.466], [2.983, 8.3, 16.394], [8.86, 2.651, 18.242], [3.681, 0.244, 22.296], [4.459, 6.35, 13.569], [8.935, 5.174, 20.48], [1.938, 7.896, 20.279], [7.182, 2.687, 22.247], [10.684, 4.058, 20.777], [7.015, 3.647, 18.651], [7.286, 5.572, 15.07], [7.012, 9.592, 15.64], [8.719, 1.52, 13.406], [2.486, 10.302, 14.42], [1.864, 1.952, 14.242], [6.821, 1.131, 14.638], [5.903, 7.656, 16.52], [10.451, 1.39, 18.202], [3.771, 9.72, 12.721], [2.461, 8.154, 12.219], [10.708, 3.877, 18.668]]}, "notes_on_the_results": {"known_limit": "Where our DFT code holds a lanthanide's 4f shell in the core, it uses pslibrary's PAW files with an added f projector. That projector was set by agreement with VASP, so a repeat in VASP isn't wholly independent. "}, "run_times": ["melt and quench of 2 cells with the learned potential PET-MAD, 64 runs (154 atoms): 2,703 to 4,880 s each on 4 vCPUs (AMD EPYC).", "r²SCAN relaxation in VASP, 128 runs (154 atoms): 825 to 3,685 s each on 16 vCPUs (AMD EPYC, Intel Xeon).", "HSE06 single point in VASP, 4 runs (154 atoms): 1,452 to 1,565 s each on 16 vCPUs (AMD EPYC)."]}